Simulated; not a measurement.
{"formula": "HfZr2Au4Sn4", "space_group": "I-42m", "property": "relaxed structure and formation energy", "method": {"name": "r²SCAN", "program": "our DFT code", "known_error": "On alloys and other crystals with few anions or none in our tests, it missed measured formation enthalpies by 0.05 eV per atom and volumes by 1.5% on average. Its competing phases and elements may have used any of our builds. Put on one zero, their energies agreed within 0.13 meV per atom in nine of ten, but about one magnetic run in fifty ended in another state."}, "notes": ["A learned potential took the relaxation's first steps, and DFT finished it. No distortion of lower symmetry was looked for, except any that an order of spins or orbitals brings, so the crystal may be unstable against one.", "The values with spin–orbit coupling rest on a further run, with no atom moved. All the others leave it out. In our tests on six compounds, our DFT code and VASP differed by 0.01 eV per atom on average in the coupling's effect on the formation energy.", "The hull is built from a list of measured and predicted phases of these elements, in the same method. Most of those were relaxed by a learned potential and then loosely by DFT, which in a few left the potential's cell as it was.", "In our tests the cohesive energies of 22 transition metals missed by 0.4 eV per atom on average, and a compound carries its elements' errors in proportion.", "A label such as Sn1 counts that element's sites, in the structure's order.", "Our list of phases has no other structure of this formula, so none was compared.", "In an intermetallic compound, boride, carbide or silicide of a transition metal, the gap in r²SCAN can be too wide as well as too narrow."], "caution": "Some of these results are doubtful; see the notes after them.", "structure": {"cell": {"a": 6.431, "c": 12.877}, "sites": [["Hf", "2a", 0, 0, 0], ["Zr", "4d", 0, 0.5, 0.25], ["Au", "8i", 0.2375, 0.2375, 0.1267], ["Sn", "4c", 0, 0.5, 0], ["Sn", "4e", 0, 0, 0.2661]], "relaxed_in": "r²SCAN", "before_relaxation": {"source": "a calculated one from the Open Quantum Materials Database", "space_group": "I-42m", "cell": {"a": 6.459, "c": 13.02}, "sites": [["Hf", "2a", 0, 0, 0], ["Zr", "4d", 0, 0.5, 0.25], ["Au", "8i", 0.2383, 0.2383, 0.1255], ["Sn", "4c", 0, 0.5, 0], ["Sn", "4e", 0, 0, 0.2647]]}}, "values": {"formation_energy_eV_per_atom": -0.489, "energy_above_hull_meV_per_atom": 0, "cohesive_energy_eV_per_atom": 4.53, "band_gap_eV": 0.45, "gap_is_direct": false, "least_direct_gap_eV": 0.99, "density_g_per_cm3": 10.12, "volume_Å3_per_atom": 24.21, "magnetic_order": "none", "formation_energy_with_spin_orbit_eV_per_atom": -0.525, "band_gap_with_spin_orbit_eV": 0.43, "least_direct_gap_with_spin_orbit_eV": 0.91, "dimensions_of_bonding": 3, "is_polar": false, "nearest_neighbours_Å": {"Hf–Au": 2.71, "Au–Sn": 2.76, "Zr–Au": 2.78}, "neighbours": {"Hf": "4 Au at 2.71 Å and 6 Sn (4 at 3.22 and 2 at 3.43 Å)", "Zr": "4 Au at 2.78 Å and 6 Sn at 3.22 Å", "Au": "1 Hf at 2.71 Å, 4 Sn (1 at 2.76, 2 at 2.80 and 1 at 2.81 Å) and 2 Zr at 2.78 Å", "Sn1": "4 Au at 2.80 Å, 2 Hf at 3.22 Å and 2 Zr at 3.22 Å", "Sn2": "4 Au (2 at 2.76 and 2 at 2.81 Å), 4 Zr at 3.22 Å and 1 Hf at 3.43 Å"}, "lowest_mixture_of_other_formulas": [{"formula": "Zr3Au4Sn4", "space_group": "I-42m", "share_of_atoms": 0.667, "formation_energy_eV_per_atom": -0.515, "structure_is_from": "OQMD"}, {"formula": "Hf3Au4Sn4", "space_group": "I-42m", "share_of_atoms": 0.333, "formation_energy_eV_per_atom": -0.431, "structure_is_from": "OQMD"}], "energy_above_that_mixture_meV_per_atom": -2}, "notes_on_the_results": {"notes": ["With a gap as narrow as this crystal's, r²SCAN can put the wrong valley lowest, as it does in Ge.", "The formation energy is relative to hcp Hf, ω-Zr (lower in r²SCAN than its usual form), fcc Au and grey Sn.", "No moments survive from a start with parallel spins.", "The band gap is indirect, from the zone-boundary point k = (0.5, 0.5, 0) to the zone-boundary point k = (0, 0, 1). The least direct gap lies at the zone-boundary point k = (0, 0, 1). Here k is in the reciprocal axes of the conventional cell."]}, "run_times": {"relaxation_and_ground_state": ["The learned potential PET-MAD, first guess at the structure, which DFT may not use (11 atoms): 11 s on 4 vCPUs (AMD EPYC).", "Our DFT code, r²SCAN single point, 4 runs (11 atoms): from 9 s (75 k-points) to 20 s (147 k-points) on 4 vCPUs (AMD EPYC), summing to 63 s.", "Our DFT code, r²SCAN relaxation (11 atoms, 75 k-points, 5 steps): 27 s on 4 vCPUs (AMD EPYC).", "Our DFT code, r²SCAN single point with band energies, 2 runs (11 atoms, 5×5×5 k-mesh): 17 s (bands at 7 k-points) and 39 s (bands at 63 k-points) on 4 vCPUs (AMD EPYC).", "Our DFT code, r²SCAN+SOC single point with band energies (11 atoms, 75 k-points, bands at 9 k-points): 19 s on 16 vCPUs (AMD EPYC).", "Together these used 16 vCPU-minutes."]}}